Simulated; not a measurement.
{"formula": "Ga2TeSe2", "space_group": "I4_1md", "property": "vacancy", "of": {"defect": "Te vacancy", "charge": 0}, "method": {"name": "r²SCAN+rVV10 supercell, relaxed in a fixed cell", "program": "dft", "known_error": "In 25 pure metals the vacancy's energy was 0.3 eV from the measured one on average and up to 1.1 eV off, and five vacancies other than O's in compounds with a gap were 0.2 to 1.1 eV too low; no alloy or metallic compound was checked, and of magnetic compounds only two oxides, whose O vacancies were 0.3 and 0.9 eV too high."}, "notes": ["It is in a supercell of 60 atoms that repeats every 12.7 Å.", "In the compound the chemical potential of Te is at most its element's, and wherever it is lower, the vacancy costs less by as much.", "Only the neutral defect was calculated, though in a crystal with a gap a charged one may cost less.", "The values leave out spin–orbit coupling.", "The remaining notes are on the crystal's structure and ground state.", "The gap in r²SCAN+rVV10 is typically 20 to 30% too narrow, by our tests.", "With spin–orbit coupling a gap in r²SCAN+rVV10 is usually too narrow, so it needn't be nearer the real one than the gap without."], "structure": {"cell": {"a": 7.279, "c": 10.672}, "sites": [["Ga", "8b", 0, 0.2252, 0], ["Te", "4a", 0, 0, 0.5994], ["Se", "8b", 0, 0.2497, 0.2256]], "relaxed_in": "r²SCAN+rVV10", "starting_structure": "a calculated one from the Materials Project"}, "values": {"formation_energy_with_its_atom_put_in_its_element_eV": 2.22, "the_same_with_no_atom_moved_eV": 2.81, "element_as": "trigonal Te (space group P3_121)", "change_of_net_moment_muB": 0.0}, "ground_state": {"method": "r²SCAN+rVV10", "program": "dft", "energy_above_hull_meV_per_atom": 0, "magnetic_order": "none"}, "notes_on_the_results": {"notes": ["Relaxing moves the nearest atoms: 2 Ga by 0.42 Å inwards. The only distance that shortens by 0.4 Å or more, to under 3.6 Å, is Ga–Ga, from 4.00 to 2.86 Å.", "The crystal's gap in r²SCAN+rVV10 is 2.02 eV, and the vacancy leaves 2.0 empty states in it, about 1.5 eV above the valence band. Its filled levels lie in the valence band or near it, so any electrons that it frees lie that low, which doesn't rule out a deep donor.", "A learned potential (PET-OMat) gave DFT its first guess, and found no other low minimum by pushing the atoms around this vacancy. From the undistorted crystal, DFT reached the same energy."]}, "run_times": {"this_property": ["The learned potential PET-OMat, relaxations of a supercell with a vacancy (59 atoms, 1 defect position): 37 s on 16 vCPUs (AMD EPYC).", "r²SCAN+rVV10 relaxation in a fixed cell, 3 runs (8 k-points): from 60 s (59 atoms, 6 steps) to 75 s (60 atoms, 6 steps) on 16 vCPUs (AMD EPYC), summing to 3.4 min.", "r²SCAN+rVV10 single point, 6 runs (59 atoms): from 47 s (8 k-points) to 81 s (8 k-points, spin-polarised) on 16 vCPUs (AMD EPYC), summing to 6.8 min.", "r²SCAN+rVV10 single point, 2 runs (10 atoms): 21 s (48 k-points) and 31 s (108 k-points) on 4 vCPUs (Intel Xeon).", "Together these used 3.0 vCPU-hours.", "Its runs, timed or not, include those on the perfect crystal, but not any shared ones behind its element's energy."]}}